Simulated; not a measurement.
{"formula": "BaMg2BiSb", "space_group": "P3m1", "property": "large polarons", "method": {"name": "r²SCAN+rVV10, by Fröhlich's model and Feynman's solution of it, from the band masses, the Born charges and the vibrations at Γ, with the response to a field in r²SCAN", "program": "dft", "known_error": "In our tests on six simple semiconductors and halides, the electrons' coupling lay within 20% of the value that follows from measurements in five (listed by Devreese, arXiv:cond-mat/0004497) and was half of it in CuCl (whose measured phonon we took from memory), and holes, edges of d or f bands and compounds of Pb, Bi or Po weren't tested."}, "notes": ["Spin–orbit coupling is left out. Where an edge is made of the levels of Bi or Sb, other than s levels, it can change that carrier's mass severalfold, and the other values change with the mass.", "Masses are in electron masses, at the polar phonons' energy from each band edge, and α is the Fröhlich coupling. The model leaves out short-range forces, which can trap a carrier whatever its α.", "The remaining notes are on the crystal's structure and ground state.", "Without spin–orbit coupling, the gap in r²SCAN+rVV10 of a compound of Pb, Bi or Po can be far wider than the real one, as it is in PbTe and Bi₂Te₃.", "With spin–orbit coupling a gap in r²SCAN+rVV10 is usually too narrow, so it needn't be nearer the real one than the gap without."], "caution": "Some of these results are doubtful; see the notes after them.", "structure": {"cell": {"a": 4.817, "c": 8.196}, "sites": [["Ba", "1a", 0, 0, 0], ["Mg", "1b", "1/3", "2/3", 0.3712], ["Mg", "1c", "2/3", "1/3", 0.6168], ["Bi", "1b", "1/3", "2/3", 0.7319], ["Sb", "1c", "2/3", "1/3", 0.2647]], "relaxed_in": "r²SCAN+rVV10", "starting_structure": "a calculated one from the Open Quantum Materials Database"}, "values": {"electron_frohlich_coupling": 0.696, "electron_polaron_binding_meV": 14, "electron_polaron_mass_m_e": 0.4, "hole_frohlich_coupling": 0.611, "hole_polaron_binding_meV": 13, "hole_polaron_mass_m_e": 0.42, "mean_longitudinal_polar_phonon_meV": 21}, "ground_state": {"method": "r²SCAN+rVV10", "program": "dft", "energy_above_hull_meV_per_atom": 2, "magnetic_order": "none"}, "notes_on_the_results": {"notes": ["ε∞ is 9.58 and ε₀ is 15.1, and 1/ε∞ − 1/ε₀, as a mean over directions, is 0.0381. The longitudinal polar modes that screen most lie between 11 and 31 meV.", "Electrons, at M: the conductivity mass is 0.33, and α uses ⟨√m⟩² = 0.47. Summed over the polar modes, α is 0.70, and with a mean phonon of 20 meV the length √(ħ/2mω) is 19.9 Å. The polaron is bound by 14.3 meV, and its mass is 0.40. With the band's anisotropy, the coupling is taken to add to the polaron's mass as α = 0.97 would in a round band. By direction and band, the masses run from about 0.14 to 1.7 or more, so one mass stands for them only roughly.", "Holes, at Γ: the conductivity mass is 0.37, and α uses ⟨√m⟩² = 0.37, over 2 bands. Summed over the polar modes, α is 0.61, and with a mean phonon of 20 meV the length √(ħ/2mω) is 22.5 Å. The polaron is bound by 12.6 meV, and its mass is 0.42. By direction and band, the masses run from about 0.093 to 1.3 or more, so one mass stands for them only roughly.", "With so narrow a calculated gap, ε∞ and a light band's mass can be far off, and the polarons' values with them."]}, "run_times": {"this_property": ["r²SCAN+rVV10 finite-difference Γ-point phonons with their ground state (5 atoms, 196 k-points): 24 s on 16 vCPUs (AMD EPYC).", "r²SCAN DFPT permittivity and Born charges with their ground state (5 atoms, 196 k-points, 405-point k-mesh for the density and further k-points of its own for the field's response): 33 s on 16 vCPUs (AMD EPYC).", "r²SCAN+rVV10 single point with band energies, 3 runs (5 atoms, 75 k-points): from 7 s (bands at 4 k-points) to 14 s (bands at 56 k-points) on 4 vCPUs (Intel Xeon), summing to 35 s.", "Together these used 18 vCPU-minutes."]}}